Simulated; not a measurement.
{"material": "amorphous SiO₂/largely crystalline HfO₂ with an oxide layer of 50% Dy and 50% Ra", "family": "dipole layers between amorphous silica and largely crystalline hafnia", "design": {"dopant": "Dy", "codopant": "Ra", "share": 50}, "added_cations_1e14_per_cm2": {"Dy": 3.63, "Ra": 3.63}, "method": "Learned potentials made this structure. NEP89 quenched the two films, and PET-MAD relaxed them, and then, with every mass set to 25 u, melted the middle of the stack at 5000 K, held it at 3200 K for 4.5 ps, cooled it to 1400 K in 9 ps and then to 100 K, and relaxed it. r²SCAN in our DFT code at 500 eV (PAW, Γ point, dipole correction) then relaxed it for up to 12 steps, towards 0.12 eV/Å. Atoms tagged 0 stayed where the potentials put them, and those tagged 2 moved as one body. The undoped stacks' and crystalline oxides' values were calculated beforehand in our DFT code, with the same PAW files. A threshold shift is the vacuum step of a blank, which is the same stack with a layer of HfO₂, less this stack's. The learned potential is poor for open 4f shells, so it melted Y in place of Dy, and only the DFT relaxation tells the two apart. There Dy is trivalent, with its 4f electrons held in the core, so their levels are left out of the gap.", "check_against_measurements": "This method missed its check: for six elements, differences between mean shifts were 0.32 V off, where 0.25 was allowed and predicting no change gives 0.44. That supports a large change's direction, and not its size. The other quantities are unchecked. Measured with Dy alone, in other stacks: about −0.25 V from a 1 nm cap, of which an unknown share reached the interface (Van Elshocht et al., Journal of Vacuum Science and Technology B 27, 209, 2009). No measured shift was compared for Ra.", "limits": "There is no silicon channel, gate metal or fixed charge, and the layer was put at the interface by hand. The potentials have no explicit long-range electrostatics. PET-MAD's energies favour large dipoles more than r²SCAN's do, so it probably exaggerates differences between layers. The slab's free faces can set its gap. The melt's height is fixed by an assumed volume for each oxide, which the added thickness mostly repeats.", "note": "This is one small glass. Its step scatters from glass to glass by 0.6 to 1.2 V, depending on the layer, so only the mean of many is a prediction. A state's shares are as our DFT code divides it among the atoms, and another division would give other shares.", "caution": "Some of these results are doubtful; see the notes after them.", "zero_of_the_shifts": "The blank only adds HfO₂ to HfO₂, which should shift nothing, yet its vacuum step lies 0.26 ± 0.05 V from that of the stack with no layer, for an unknown cause. So the zero of these shifts is unsure by about that much, and those from the blank were mostly more negative than the measured ones.", "threshold_shift_of_all_cells_V": {"mean": -0.805, "standard_error": 0.084, "cells": 126, "mean_from_the_stack_with_no_layer": -0.534}, "r2SCAN": {"vacuum_step_hafnia_less_silica_eV": -0.869, "slab_gap_eV": 4.137, "highest_filled_state_shares": {"Si": 0.0, "O": 0.95, "Hf": 0.05, "Ra": 0.0, "Dy": 0.0}, "lowest_empty_state_shares": {"Si": 0.0, "O": 0.35, "Hf": 0.5, "Ra": 0.15, "Dy": 0.0}, "threshold_shift_V": -0.504, "largest_force_left_eV_per_angstrom": 0.104, "dopants": {"Dy": {"effective_coordination_number": 4.86, "oxygen_bond_angstrom": 2.236, "share_of_its_oxygens_on_Si": 0.61, "share_of_its_oxygens_on_Hf": 0.39}, "Ra": {"effective_coordination_number": 5.73, "oxygen_bond_angstrom": 2.833, "share_of_its_oxygens_on_Si": 0.36, "share_of_its_oxygens_on_Hf": 0.64}}, "Si_O_Si_bridges": 43, "oxygens_on_one_Si": 10, "O_O_bonds": 0}, "structure_from_the_learned_potentials": {"cell_angstrom": [10.5, 10.5, 30.0], "elements": "Si Si Si O Si O Si O O O O Si Si Si Si O O Si O Si Si O O Si O Si O O Si O O Si O Si O Si Si O Si Si Si O O O O O O O O Si O O O O Si O O O O O O O O O O O O O O O O O O Hf Hf O O O O O O O O O Hf O O O O O O O O Hf O O O Hf O Hf O O Hf O Hf Hf Hf O O O Hf O O Hf Hf O O Hf O O Hf Hf O O O Hf Hf O O Hf Hf O Hf O O O O Hf Hf O O Hf O O O O Ra Dy O O O O O Dy O O Ra O Dy Ra Dy Ra", "tags": "101111000111011101011101101001101000010001110000010101001001000001010111211112112111222122212111221211221122222222112222112121111211212112121221111111111111111111", "positions_angstrom": [[3.022, 7.444, 11.442], [4.583, 10.281, 6.33], [5.51, 6.149, 11.179], [2.234, 1.253, 12.436], [9.208, 2.351, 15.839], [8.397, 3.789, 10.275], [7.96, 3.932, 8.715], [3.571, 0.845, 5.572], [2.392, 4.998, 7.834], [4.173, 5.053, 13.715], [5.945, 6.924, 9.861], [8.425, 6.287, 12.016], [2.43, 1.911, 6.089], [2.225, 0.076, 11.262], [4.446, 3.125, 10.639], [0.722, 0.238, 10.779], [4.439, 0.126, 7.933], [2.599, 5.304, 13.505], [9.932, 1.533, 7.588], [9.11, 3.444, 11.689], [9.72, 10.168, 10.926], [4.565, 7.215, 11.984], [4.771, 2.489, 9.11], [1.731, 2.756, 11.958], [4.926, 4.7, 10.794], [3.667, 1.329, 8.734], [3.056, 6.799, 9.954], [2.744, 3.464, 5.66], [8.448, 7.494, 6.886], [8.866, 7.252, 13.175], [1.908, 3.828, 13.175], [3.612, 7.319, 6.617], [3.755, 9.552, 16.054], [7.721, 10.218, 6.148], [0.664, 5.128, 5.968], [2.115, 6.365, 8.665], [6.062, 6.389, 8.355], [7.99, 2.749, 12.616], [2.249, 4.91, 6.209], [8.604, 1.15, 8.442], [9.87, 1.815, 5.984], [3.186, 0.571, 10.076], [10.048, 8.648, 10.462], [8.692, 6.53, 10.442], [9.361, 3.34, 5.647], [0.924, 1.578, 5.519], [7.606, 2.42, 8.257], [9.434, 7.773, 8.164], [8.337, 8.736, 5.846], [9.857, 7.315, 9.617], [4.711, 6.505, 7.495], [2.782, 3.214, 10.788], [7.852, 10.403, 7.761], [8.96, 10.187, 12.314], [9.651, 4.77, 6.39], [9.295, 4.494, 7.963], [0.658, 6.375, 9.398], [6.132, 10.405, 5.803], [3.072, 6.178, 5.56], [9.32, 4.932, 12.4], [4.128, 8.732, 6.03], [7.008, 7.414, 7.58], [8.808, 6.131, 6.056], [6.715, 4.896, 8.345], [2.352, 7.602, 7.626], [10.37, 1.834, 16.884], [8.712, 0.802, 5.405], [2.152, 6.441, 12.391], [2.51, 1.845, 7.716], [8.879, 0.687, 9.952], [6.804, 5.854, 12.173], [0.128, 2.835, 11.584], [8.563, 1.674, 24.522], [3.256, 7.22, 20.482], [8.426, 10.478, 20.527], [6.592, 9.516, 17.355], [7.3, 8.794, 20.293], [8.533, 3.425, 22.567], [9.603, 5.137, 20.946], [0.388, 4.969, 17.458], [0.878, 8.66, 24.595], [5.162, 2.376, 11.858], [4.266, 7.212, 18.671], [1.436, 6.521, 19.893], [4.687, 5.162, 23.052], [8.566, 8.667, 24.531], [8.53, 10.414, 22.575], [9.721, 10.271, 18.946], [5.807, 3.416, 22.755], [3.317, 1.667, 24.534], [8.536, 6.924, 22.566], [4.408, 10.099, 18.646], [0.563, 6.919, 22.766], [0.472, 4.841, 19.396], [1.52, 3.146, 19.419], [7.016, 5.177, 20.688], [3.319, 8.658, 24.522], [7.277, 6.916, 24.148], [9.371, 3.434, 18.977], [9.943, 5.171, 23.053], [6.386, 9.751, 14.622], [6.828, 6.816, 18.664], [7.272, 3.42, 24.148], [3.284, 6.896, 22.574], [8.184, 6.828, 20.468], [5.981, 3.276, 16.704], [9.943, 8.666, 23.065], [3.278, 10.419, 22.577], [3.278, 3.407, 22.568], [3.317, 5.154, 24.528], [9.944, 1.668, 23.06], [0.876, 1.668, 24.59], [0.874, 5.168, 24.586], [7.274, 10.418, 24.156], [5.72, 8.657, 19.039], [9.454, 6.716, 18.904], [0.555, 3.418, 22.769], [2.028, 10.414, 24.165], [6.128, 8.664, 24.579], [0.556, 10.415, 22.782], [8.011, 3.371, 20.449], [5.459, 5.39, 19.093], [6.122, 5.167, 24.577], [4.261, 5.384, 20.7], [8.564, 5.175, 24.519], [2.646, 9.614, 17.765], [5.396, 0.13, 16.156], [1.919, 0.86, 18.225], [6.693, 3.793, 18.659], [2.026, 6.91, 24.159], [0.34, 8.24, 19.277], [2.182, 8.918, 19.724], [4.686, 1.668, 23.058], [9.744, 1.638, 20.85], [6.124, 1.673, 24.581], [7.136, 1.523, 20.356], [9.728, 8.582, 20.954], [4.695, 8.662, 23.055], [0.152, 1.687, 18.889], [5.802, 10.417, 22.771], [4.701, 1.797, 17.171], [2.027, 3.414, 24.156], [5.809, 6.912, 22.757], [4.699, 8.554, 20.925], [8.891, 1.123, 14.858], [8.86, 6.645, 15.898], [2.185, 3.415, 16.281], [10.105, 5.807, 14.432], [1.803, 5.738, 14.832], [4.527, 4.568, 17.498], [0.908, 8.637, 17.388], [2.612, 9.015, 11.626], [9.674, 3.801, 15.248], [8.655, 5.042, 17.232], [6.526, 4.715, 15.405], [5.896, 1.996, 14.888], [9.047, 9.252, 16.183], [7.93, 2.702, 16.765], [7.414, 0.699, 13.349], [3.984, 1.838, 19.754], [5.994, 3.692, 13.445], [5.478, 7.144, 15.123]]}, "structure_after_r2SCAN": {"cell_angstrom": [10.5, 10.5, 30.0], "elements": "Si Si Si O Si O Si O O O O Si Si Si Si O O Si O Si Si O O Si O Si O O Si O O Si O Si O Si Si O Si Si Si O O O O O O O O Si O O O O Si O O O O O O O O O O O O O O O O O O Hf Hf O O O O O O O O O Hf O O O O O O O O Hf O O O Hf O Hf O O Hf O Hf Hf Hf O O O Hf O O Hf Hf O O Hf O O Hf Hf O O O Hf Hf O O Hf Hf O Hf O O O O Hf Hf O O Hf O O O O Ra Dy O O O O O Dy O O Ra O Dy Ra Dy Ra", "tags": "101111000111011101011101101001101000010001110000010101001001000001010111211112112111222122212111221211221122222222112222112121111211212112121221111111111111111111", "positions_angstrom": [[3.052, 7.438, 11.441], [4.583, 10.281, 6.33], [5.496, 6.11, 11.144], [2.178, 1.22, 12.373], [9.814, 2.503, 16.07], [8.391, 3.769, 10.275], [7.96, 3.932, 8.715], [3.571, 0.845, 5.572], [2.392, 4.998, 7.834], [4.277, 4.966, 13.672], [5.972, 6.933, 9.859], [8.399, 6.208, 11.999], [2.43, 1.911, 6.089], [2.265, 0.057, 11.202], [4.399, 3.172, 10.606], [0.842, 0.183, 10.502], [4.439, 0.126, 7.933], [2.714, 5.264, 13.488], [9.932, 1.533, 7.588], [9.132, 3.413, 11.671], [9.845, 10.2, 10.876], [4.603, 7.208, 11.965], [4.771, 2.489, 9.11], [1.734, 2.75, 11.925], [4.812, 4.764, 10.616], [3.667, 1.329, 8.734], [3.051, 6.831, 9.938], [2.744, 3.464, 5.66], [8.448, 7.494, 6.886], [8.717, 7.17, 13.202], [1.939, 3.83, 13.126], [3.612, 7.319, 6.617], [4.366, 9.534, 16.314], [7.721, 10.218, 6.148], [0.664, 5.128, 5.968], [2.115, 6.365, 8.665], [6.062, 6.389, 8.355], [8.066, 2.708, 12.646], [2.249, 4.91, 6.209], [8.604, 1.15, 8.442], [9.87, 1.815, 5.984], [3.308, 0.547, 10.094], [10.014, 8.629, 10.494], [8.702, 6.495, 10.439], [9.361, 3.34, 5.647], [0.924, 1.578, 5.519], [7.606, 2.42, 8.257], [9.434, 7.773, 8.164], [8.337, 8.736, 5.846], [9.851, 7.311, 9.623], [4.711, 6.505, 7.495], [2.73, 3.193, 10.707], [7.852, 10.403, 7.761], [9.33, 10.323, 12.357], [9.651, 4.77, 6.39], [9.295, 4.494, 7.963], [0.655, 6.376, 9.39], [6.132, 10.405, 5.803], [3.072, 6.178, 5.56], [9.344, 4.898, 12.388], [4.128, 8.732, 6.03], [7.008, 7.414, 7.58], [8.808, 6.131, 6.056], [6.715, 4.896, 8.345], [2.352, 7.602, 7.626], [10.948, 2.021, 17.148], [8.712, 0.802, 5.405], [2.214, 6.405, 12.377], [2.51, 1.845, 7.716], [8.912, 0.673, 9.941], [6.789, 5.724, 12.107], [0.136, 2.802, 11.535], [9.157, 1.742, 24.793], [3.872, 7.259, 20.75], [9.049, 10.55, 20.787], [7.268, 9.634, 17.733], [7.903, 8.87, 20.604], [9.127, 3.492, 22.838], [10.195, 5.219, 21.231], [1.011, 5.12, 17.804], [1.472, 8.728, 24.866], [5.089, 2.513, 11.871], [4.889, 7.245, 18.966], [2.033, 6.567, 20.225], [5.282, 5.23, 23.323], [9.161, 8.734, 24.802], [9.124, 10.481, 22.846], [10.33, 10.34, 19.192], [6.401, 3.483, 23.026], [3.911, 1.734, 24.805], [9.13, 6.992, 22.837], [5.03, 10.165, 18.87], [1.157, 6.986, 23.037], [1.078, 4.88, 19.733], [2.126, 3.208, 19.688], [7.622, 5.239, 20.974], [3.913, 8.725, 24.793], [7.871, 6.983, 24.419], [9.981, 3.51, 19.256], [10.537, 5.238, 23.324], [7.065, 9.751, 15.004], [7.45, 6.883, 18.99], [7.866, 3.487, 24.419], [3.878, 6.963, 22.845], [8.778, 6.906, 20.741], [6.52, 3.373, 16.879], [10.537, 8.733, 23.336], [3.872, 10.487, 22.848], [3.872, 3.474, 22.839], [3.911, 5.221, 24.799], [10.538, 1.735, 23.331], [1.47, 1.736, 24.861], [1.468, 5.236, 24.857], [7.869, 10.485, 24.427], [6.331, 8.715, 19.329], [10.049, 6.805, 19.169], [1.149, 3.485, 23.04], [2.622, 10.481, 24.436], [6.722, 8.731, 24.85], [1.15, 10.483, 23.053], [8.598, 3.436, 20.695], [6.076, 5.443, 19.377], [6.716, 5.234, 24.848], [4.882, 5.418, 20.991], [9.158, 5.242, 24.79], [3.258, 9.659, 18.037], [5.99, 0.116, 16.503], [2.517, 0.91, 18.448], [7.292, 3.842, 18.917], [2.621, 6.977, 24.43], [0.971, 8.287, 19.56], [2.816, 8.943, 19.982], [5.28, 1.735, 23.329], [10.372, 1.687, 21.114], [6.718, 1.74, 24.852], [7.744, 1.588, 20.638], [10.342, 8.664, 21.224], [5.289, 8.729, 23.326], [0.78, 1.741, 19.118], [6.396, 10.484, 23.042], [5.329, 1.854, 17.359], [2.621, 3.481, 24.428], [6.403, 6.98, 23.028], [5.305, 8.598, 21.201], [9.538, 1.252, 15.106], [9.302, 6.659, 16.0], [2.708, 3.72, 16.502], [10.294, 5.814, 14.368], [1.965, 5.771, 14.815], [5.095, 4.563, 17.84], [1.524, 8.672, 17.682], [2.632, 9.006, 11.639], [10.29, 3.927, 15.441], [9.371, 5.19, 17.513], [6.656, 4.682, 15.377], [6.38, 1.942, 15.04], [9.644, 9.286, 16.51], [8.504, 2.966, 16.9], [8.0, 0.742, 13.74], [4.594, 2.073, 19.884], [6.08, 3.535, 13.541], [6.155, 7.22, 14.818]]}, "notes_on_the_results": {"known_limit": "Where our DFT code holds a lanthanide's 4f shell in the core, it uses pslibrary's PAW files with an added f projector. That projector was set by agreement with VASP, so a repeat in VASP isn't wholly independent. "}, "run_times": ["melt and quench of 2 cells with the learned potential PET-MAD, 64 runs (162 atoms): 3,016 to 5,166 s each on 4 vCPUs (AMD EPYC, Intel Xeon).", "r²SCAN relaxation in our DFT code, 126 runs (162 atoms): 286 to 3,027 s each on 16 vCPUs (AMD EPYC, Intel Xeon).", "HSE06 single point in our DFT code, 4 runs (162 atoms): 567 to 840 s each on 16 vCPUs (AMD EPYC)."]}